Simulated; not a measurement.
{"formula": "LiTl2RhCl6", "space_group": "P-3m1", "property": "relaxed structure and formation energy", "method": {"name": "r²SCAN+rVV10", "program": "our DFT code"}, "notes": ["The values with spin–orbit coupling rest on a further run, with no atom moved. All the others leave it out. In our tests on six compounds, our DFT code and VASP differed by 0.01 eV per atom on average in the coupling's effect on the formation energy.", "The hull is built from a list of measured and predicted phases of these elements, in the same method. Most of those were relaxed by a learned potential and then loosely by DFT, which in a few left the potential's cell as it was.", "In our tests the cohesive energies of 22 transition metals missed by 0.4 eV per atom on average, and a compound carries its elements' errors in proportion.", "Without spin–orbit coupling, which lowers free atoms of Tl, Pb, Bi and Po, the cohesive energy is too high.", "The formation energy is relative to bcc Li, hcp Tl, fcc Rh and Cl₂ molecules.", "Our list of phases has no other structure of this formula, so none was compared.", "In our tests on compounds of Rh, Ir, Pd, Pt or Au with oxygen or a halogen, the gap in r²SCAN+rVV10 was typically 30 to 50% narrower than HSE06's, which may itself be too wide."], "values": {"formation_energy_eV_per_atom": -1.319, "energy_above_hull_meV_per_atom": 0, "cohesive_energy_eV_per_atom": 3.32, "band_gap_eV": 1.85, "gap_is_direct": false, "least_direct_gap_eV": 1.95, "density_g_per_cm3": 5.13, "volume_Å3_per_atom": 23.68, "magnetic_order": "none", "formation_energy_with_spin_orbit_eV_per_atom": -1.281, "band_gap_with_spin_orbit_eV": 1.79, "least_direct_gap_with_spin_orbit_eV": 1.92, "dimensions_of_bonding": 3, "is_polar": false, "nearest_neighbours_Å": {"Rh–Cl": 2.35, "Li–Cl": 2.49, "Tl–Cl": 3.31}, "neighbours": {"Li": "6 Cl at 2.49 Å [LiCl₆ octahedron, angles 84 to 96°]", "Tl": "12 Cl (3 at 3.31, 6 at 3.41 and 3 at 3.84 Å)", "Rh": "6 Cl at 2.35 Å [RhCl₆ octahedron]", "Cl": "1 Rh at 2.35 Å, 1 Li at 2.49 Å and 4 Tl (1 at 3.31, 2 at 3.41 and 1 at 3.84 Å)"}, "shortest_distances_of_other_pairs_Å": {"Li–Rh": 2.95}, "lowest_mixture_of_other_formulas": [{"formula": "Tl3Rh2Cl9", "space_group": "P6_3/mmc", "share_of_atoms": 0.467, "formation_energy_eV_per_atom": -1.09, "structure_is_by_analogy": true}, {"formula": "Tl3RhCl6", "space_group": "P2_1/c", "share_of_atoms": 0.333, "formation_energy_eV_per_atom": -1.133, "structure_is_by_analogy": true}, {"formula": "LiCl", "space_group": "Fm-3m", "share_of_atoms": 0.2, "formation_energy_eV_per_atom": -2.126, "structure_is_from": "the Materials Project"}], "energy_above_that_mixture_meV_per_atom": -7}, "structure": {"cell": {"a": 6.807, "c": 5.9}, "sites": [["Li", "1a", 0, 0, 0], ["Tl", "2d", "1/3", "2/3", 0.2853], ["Rh", "1b", 0, 0, 0.5], ["Cl", "6i", 0.1624, 0.8376, 0.7303]], "relaxed_in": "r²SCAN+rVV10", "before_relaxation": {"source": "a calculated one, made by putting other elements into a structure from the Materials Project or the Crystallography Open Database and relaxing it with the learned potential PET-OMat", "space_group": "P-3m1", "cell": {"a": 7.094, "c": 6.143}, "sites": [["Li", "1a", 0, 0, 0], ["Tl", "2d", "1/3", "2/3", 0.3233], ["Rh", "1b", 0, 0, 0.5], ["Cl", "6i", 0.1558, 0.8442, 0.7256]]}}, "notes_on_the_results": {"notes": ["DFT reaches this structure both by itself and after a learned potential has taken the relaxation's first steps. No distortion of lower symmetry was looked for, except any that an order of spins or orbitals brings, so the crystal may be unstable against one.", "Through its 6 Cl, Li shares faces with 6 Tl and 2 Rh, and corners with 6 Tl. Through its 12 Cl, Tl shares faces with 3 Li, 8 Tl and 3 Rh, and corners with 3 Li, 6 Tl and 3 Rh. Through its 6 Cl, Rh shares faces with 2 Li and 6 Tl, and corners with 6 Tl.", "The relaxed crystal is itself among the listed phases, one built by analogy with a form of Rb₂LiRhCl₆.", "No moments survive from a start with parallel spins.", "The band gap is indirect, from a point near k = (0.37, 0.25, 0) to L. The least direct gap lies at M. Here k is in the reciprocal axes of the conventional cell."], "on_the_method": {"known_error": "On compounds with a large volume per atom in our tests, it missed measured formation enthalpies by 0.06 eV per atom and volumes by 1.7% on average. Its competing phases and elements may have used any of our builds. Put on one zero, their energies agreed within 0.13 meV per atom in nine of ten, but about one magnetic run in fifty ended in another state."}}, "run_times": {"relaxation_and_ground_state": ["Our DFT code, r²SCAN+rVV10 single point, 3 runs (10 atoms): from 10 s (36 k-points) to 14 s (48 k-points, spin-polarised) on 4 vCPUs (Intel Xeon), summing to 38 s.", "Our DFT code, r²SCAN+rVV10 relaxation, 3 runs (10 atoms): from 15 s (36 k-points, 4 steps) to 20 s (48 k-points, 7 steps) on 4 vCPUs (Intel Xeon), summing to 51 s.", "Our DFT code, r²SCAN+rVV10 relaxation (10 atoms, 180 k-points, 2 steps): 9 s on 16 vCPUs (Intel Xeon).", "Our DFT code, r²SCAN+rVV10 single point with band energies, 3 runs (10 atoms, 48 k-points): from 8 s (bands at 34 k-points) to 24 s (bands at 54 k-points) on 4 vCPUs, summing to 47 s.", "Our DFT code, r²SCAN+rVV10+SOC single point with band energies (10 atoms, 36 k-points, bands at 9 k-points): 9 s on 16 vCPUs (Intel Xeon).", "Together these used 14 vCPU-minutes."]}}